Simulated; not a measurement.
{"formula": "Rb2NaYbF6", "space_group": "R-3", "property": "effective masses", "method": {"name": "r²SCAN without spin–orbit coupling or phonons, as the bare bands' conductivity masses, averaged over each edge's carriers at 300 K", "program": "The DFT code and BoltzTraP2 26.3.1"}, "notes": ["A carrier's mass is the harmonic mean over directions.", "The distance to the next band is the least at one k-point, among the states within 0.1 eV of the edge.", "The masses are averaged over magnetic domains.", "Spin–orbit coupling on its heavy atoms can change the masses markedly.", "The moments are held in their order, which a real crystal may have lost at 300 K. Another order, even of nearly the same energy, can halve or double a heavy mass.", "Values are capped at 50 mₑ. A heavier mass is only rough, and the interpolation's noise can make it far too light.", "The remaining notes are on the crystal's structure and ground state.", "r²SCAN binds trivalent Yb too weakly, by about 0.6 eV for each Yb atom beyond its usual error, and divalent YbCl₂ by 0.4, in our tests against measurement. It also puts Yb's filled 4f levels too high, which narrows the gap of a compound of divalent Yb or closes it.", "Beside the open 4f shell of trivalent Ce, Eu or Yb, the gap in r²SCAN usually opens at the 4f levels, and was 4 to 8 times too narrow in our tests on five oxides.", "With spin–orbit coupling a gap in r²SCAN is usually too narrow, so it needn't be nearer the real one than the gap without.", "r²SCAN can choose the wrong magnetic order, or give one to a crystal that really has none."], "caution": "Some of these results are doubtful; see the notes after them.", "values": {"electron_mass_mₑ": "over 50", "electron_masses_by_direction_mₑ": {"in the ab plane": "over 50", "along c": "over 50"}, "electron_density_of_states_mass_mₑ": 27, "effective_density_of_conduction_states_at_300_K_per_cm3": 3.6e+21, "distance_to_the_next_conduction_band_of_its_spin_eV": 4.21, "hole_mass_mₑ": "over 50", "hole_masses_by_direction_mₑ": {"in the ab plane": "over 50", "along c": "over 50"}, "hole_density_of_states_mass_mₑ": 43, "effective_density_of_valence_states_at_300_K_per_cm3": 7e+21, "distance_to_the_next_valence_band_of_its_spin_eV": 0.0}, "structure": {"cell": {"a": 6.221, "c": 15.1}, "sites": [["Rb", "6c", 0, 0, 0.2489], ["Na", "3a", 0, 0, 0], ["Yb", "3b", 0, 0, 0.5], ["F", "18f", 0.0089, 0.4829, 0.247]], "relaxed_in": "r²SCAN", "starting_structure": "a guess, made by putting other elements into another crystal's structure, and relaxing or resizing it with learned potentials"}, "ground_state": {"method": "r²SCAN", "program": "dft", "energy_above_hull_meV_per_atom": 0, "magnetic_order": "antiferromagnetic"}, "notes_on_the_results": {"notes": ["Electrons: 710 mₑ in the ab plane and 220 along c, with a harmonic mean of 410. Their density-of-states mass, with all bands and valleys, is 27.3 mₑ. At the edge's own wavevector, the next band of its spin lies 6.25 eV higher. Among the states within 0.1 eV of the edge, that vertical distance falls to about 4.21 eV.", "Holes: 1100 mₑ in the ab plane and 710 along c, with a harmonic mean of 930. Their density-of-states mass, with all bands and valleys, is 42.5 mₑ. At the edge's own wavevector, the next band of its spin lies 0.02 eV lower. Among the states within 0.1 eV of the edge, that vertical distance falls to zero.", "The gap of these bands, 1.21 eV, is well under HSE06's, 6.79, so their edges may be other states than the real ones, or have other shapes.", "The magnetic cell is twice as large as the crystal's primitive cell. That folds the bands, so the next band can be the same one, brought from another wavevector.", "The remaining notes are on the crystal's structure and ground state.", "The crystal's relaxation began in space group I4/m with 10 atoms in the primitive cell, and didn't keep that symmetry."], "on_the_method": {"known_error": "We have no test on magnets or on bands as narrow as its electrons' and holes', whose masses depend strongly on the functional, and whose real carriers often hop as small polarons."}}, "run_times": {"this_property": ["r²SCAN single point with band energies, 4 runs (20 atoms, 108 k-points, spin-polarised): from 26 s (bands at 85 k-points) to 2.2 min (bands at 320 k-points) on 16 vCPUs, summing to 3.9 min.", "BoltzTraP2, band interpolation and Boltzmann transport (20 atoms, 8 bands, 85 irreducible k-points): 4 s on 4 vCPUs (AMD EPYC).", "Together these used 62 vCPU-minutes."]}}